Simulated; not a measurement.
{"formula": "NaThCoH6", "space_group": "F-43m", "property": "effective masses", "method": {"name": "r²SCAN without spin–orbit coupling or phonons, as the bare bands' conductivity masses, averaged over each edge's carriers at 300 K", "program": "The DFT code and BoltzTraP2 26.3.1", "known_error": "We have no test on magnets or on the bands of thorium, whose masses depend strongly on the functional."}, "notes": ["The distance to the next band is the least at one k-point, among the states within 0.1 eV of the edge.", "The masses are averaged over magnetic domains.", "The moments are held in their order, which a real crystal may have lost at 300 K. Another order, even of nearly the same energy, can halve or double a heavy mass.", "The magnetic cell is 4 times as large as the crystal's primitive cell. That folds the bands, so the next band can be the same one, brought from another wavevector.", "In reality an actinide's 5f bands are much changed by spin–orbit coupling and by correlation, which are left out, so the figures for any edge that is made of them are only a rough guide.", "The remaining notes are on the crystal's structure and ground state.", "r²SCAN can choose the wrong magnetic order, or give one to a crystal that really has none."], "caution": "Some of these results are doubtful; see the notes after them.", "values": {"electron_mass_mₑ": 0.76, "electron_density_of_states_mass_mₑ": 0.73, "effective_density_of_conduction_states_at_300_K_per_cm3": 1.6e+19, "distance_to_the_next_conduction_band_of_its_spin_eV": 0.5, "hole_mass_mₑ": 2.5, "hole_density_of_states_mass_mₑ": 4.3, "effective_density_of_valence_states_at_300_K_per_cm3": 2.2e+20, "distance_to_the_next_valence_band_of_its_spin_eV": 0.14}, "structure": {"cell": {"a": 6.976}, "sites": [["Na", "4a", 0, 0, 0], ["Th", "4b", 0.5, 0.5, 0.5], ["Co", "4c", 0.25, 0.25, 0.25], ["H", "24g", 0.0094, 0.25, 0.25]], "relaxed_in": "r²SCAN", "starting_structure": "a calculated one, made by putting other elements into a structure from the Materials Project or the Crystallography Open Database and relaxing it with the learned potential PET-OMat"}, "ground_state": {"method": "r²SCAN", "program": "dft", "energy_above_hull_meV_per_atom": 0, "magnetic_order": "antiferromagnetic"}, "notes_on_the_results": {"notes": ["The gap of these bands, 0.90 eV, is well under HSE06's, 1.95, but HSE06 can overstate the gaps of such compounds, so either may be the nearer.", "The remaining notes are on the crystal's structure and ground state.", "In rougher runs, whose k-points may differ, another magnetic order lies only 1.7 meV per Co above the one that is given, and has a gap in r²SCAN that is about 0.3 eV narrower.", "In its magnetic order, a distortion shifts atoms by up to 0.02 Å, which is averaged out in the structure that is given.", "Without a U, the gap in r²SCAN of a compound with moments on an open d shell can be several times too narrow."]}, "run_times": {"this_property": ["r²SCAN single point with band energies, 6 runs (36 atoms, 128 k-points, spin-polarised): from 39 s (bands at 20 k-points) to 2.2 min (bands at 128 k-points) on 16 vCPUs, summing to 7.7 min.", "BoltzTraP2, band interpolation and Boltzmann transport (36 atoms, 12 bands, 364 irreducible k-points): 10 s on 4 vCPUs (AMD EPYC).", "Together these used 2.1 vCPU-hours."]}}